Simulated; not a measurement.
{"step": "AlCl3* → AlCl2* + Cl*", "covered_by": "CH2CHCH2*, 3 in the cell, or 3.3 a nm²", "face": "CoAl(110)", "about": "Part of a network of reactions for the thermal atomic layer deposition of CoAl on itself. The slab was cut from the crystal at rev-vdW-DF2's lattice (a = 2.839 Å), and is 6.2 Å thick, with its lowest 50% of atoms held and Al and Co outermost. It's the face that NiAl and RhAl have lowest in rev-vdW-DF2, and its surface energy is 5% above that of CoAl's own lowest, (210), at the middle of the film's range of chemical potentials. In rev-vdW-DF2's tests of this slab with Cl, CO and an adatom, a finer k-mesh than the energies' moved an energy of adsorption by up to 0.02 eV (0.8%), a wider cell (where the site was the same) by 0.006 eV (0.3%), and more held layers by 0.04 eV (1.9%), where the percentages are of those energies' mean size. The clean slab has no moment in rev-vdW-DF2, but r²SCAN+rVV10 has a magnetic state that is 41 meV an atom lower, which isn't used.", "method": "Plane-wave PAW DFT in our DFT code. rev-vdW-DF2 made the structures and vibrations, from starts that learned potentials proposed, and r²SCAN+rVV10, optB88-vdW and RPBE are single points on those structures. optB88-vdW is close kin to rev-vdW-DF2, so their agreement shows little. RPBE has no dispersion, so it binds large fragments too weakly, to the slab and to each other. A star marks what is adsorbed. Energies are electronic, with no zero-point energy unless they say so. PET-MAD ran with D3 dispersion. The slab is Al32Co32, with its lowest 32 atoms held, in a cell of 0.91 nm² by 22.5 Å, with a dipole correction. Its k-mesh is 2×2 shifted for structures and 3×3 shifted for energies, which are extrapolated from a Gaussian smearing of 0.2 eV. Each energy had a search for lower electronic states. rev-vdW-DF2's also tested for a magnet, and the other methods have spin only where it found one. In a bond or a structure the slab's atoms are marked (s) and the layer's (l), and z is from the slab's highest atom under the layer alone. Atoms count as bonded within 1.22 times the sum of their covalent radii plus 0.1 Å, and hollows of different stacking aren't told apart. Wavenumbers are with the slab held still, so by the reduced mass the stretch of a bond to one of its atoms is too low, by up to about half where that atom is much the lighter. The layer is held still too, so the stretch of a heavy atom's bond to one of its light atoms can be several times too low. The layer's copies are spectators, and whatever the equation names is added to them. Every structure has that same count, which stay whole on the slab but are arranged anew, and its energy is taken against the layer alone, as its own search arranged it, which needn't be the lowest way. What is added can squeeze the spectators into the rest of a small cell, which can cost more than on a wide face at this coverage. Only a metal atom that is added, bare or in a complex, may bond to spectators, and not if one of its ligands is their like. Any other bond to one counts as another species, and so as another step. Whether such a layer would form, or last at a process's temperature, isn't tested here. Each reactant and product is at its lowest found, in a cell of its own with the whole layer. But AlCl3* was sought by landing the free molecule, so a lower form may lie behind a barrier. A path may pass through such a form, and the values still count from the given one.", "the_layer_alone_in_rev-vdW-DF2": {"copies_by_their_bonds": {"C to 1 Co (×3)": 2, "C to 1 Al and 1 Co; C to 1 Co (×2)": 1}}, "search": "The learned potential PET-MAD began 18 scans and 40 guesses with the bonds half made, tried tops in 64 further arrangements of the spectators, and refined the lowest. DFT tried 1 of its lowest paths, and a lower one may exist. Moves between sites, of the spectators too, are taken to be faster than the step.", "known_errors": ["Against 15 barriers of small molecules on Ru, Rh, Ir and NiAl, derived from measurements (three are those of functionals that match molecular beams, one of them RPBE), the mean absolute error was 0.41 eV (46% of the mean size) in rev-vdW-DF2, 0.50 (55%) in r²SCAN+rVV10, 0.35 (39%) in optB88-vdW and 0.16 (18%) in RPBE. On average rev-vdW-DF2 put the 7 from the gas 0.56 eV (77%) too low, the 5 splittings on the surface 0.29 eV (31%) too low and the 3 recombinations 0.28 eV (22%) too high. In rev-vdW-DF2, 29 differences between them of over 0.2 eV (0.87 on average) were 58% off, and 86% had the right sign. So rev-vdW-DF2 missed our pass mark (0.2 eV and 25%, with differences under 50% off and 85% right in sign). RPBE met it. Trends between faces are barely tested. No measured case had a halogen, a precursor or a large ligand, or was on Mo or a silicide.", "In all 26 whole reactions that were checked against tabulated enthalpies (of metal halides, carbonyls and RuO₄), all four methods put the way from the gaseous precursor to the film too far uphill, by a mean 1.6 to 1.9 eV a molecule (47% to 57% of the mean size). Their spread doesn't show this error, and how it's shared among the steps is unknown.", "That check is of clean faces. Among spectators only two values were checked, water's binding among O on Ru and CO's barrier to burning among O on Rh (with 0.44 of a layer, against the measured 0.5), and the mean absolute error was 0.18 eV (20% of the mean size) in rev-vdW-DF2, 0.33 (37%) in r²SCAN+rVV10, 0.18 (21%) in optB88-vdW and 0.27 (30%) in RPBE. These are too few for a pass.", "A lower arrangement may exist. A fragment that is no step's reactant has seldom had such a start.", "Of 161 random states and tops on covered faces, a search twice as long from another seed found one lower by over 0.1 eV for 29 (18%), by 1.12 eV at most, and only a higher one for 25. It found one for 1 of the 2 that had none.", "In 14 random cases with no spin in the narrower cells, VASP's r²SCAN+rVV10 gave the saddles' heights over their two ends within 0.008 eV of this program's on average (1.0% of their mean size), and 0.04 eV at worst."], "outcome": "The top is a saddle that was converged on DFT's forces, with a negative curvature along its mode. DFT relaxations from its two sides gave the structures before and after it. Those could stop at 0.05 eV/Å, so either may be a shelf and no true minimum.", "top_above_the_reactants_eV": {"covered": {"rev-vdW-DF2": 0.66, "r²SCAN+rVV10": 0.66, "optB88-vdW": 0.7, "RPBE": 0.69, "range": "0.04 eV, 6% of their mean size (0.04 eV without RPBE)"}}, "top_above_the_free_molecule_eV": {"covered": {"rev-vdW-DF2": -1.65, "r²SCAN+rVV10": -2.03, "optB88-vdW": -1.6, "RPBE": 0.04, "range": "2.07 eV, 156% of their mean size (0.43 eV without RPBE)", "signs": "differ, but only by RPBE's"}, "clean": {"r²SCAN+rVV10": -1.87, "optB88-vdW": -1.53, "RPBE": -0.49}}, "rise_of_the_top_from_the_clean_face_eV": {"r²SCAN+rVV10": -0.16, "optB88-vdW": -0.07, "RPBE": 0.53, "signs": "differ, but only by RPBE's"}, "entrance": "PET-MAD pressed the molecule through the layer onto the slab and lifted it off in several ways, and DFT relaxed only the highest point of the lowest one or two, with the height of its centre held and springs that keep its bonds from stretching far, which can raise it. A point whose layer then moved by over 0.8 Å is passed over, so the easiest way in may be lower. It lay 3.6 Å from the slab, and at -1.02 eV against the free molecule in rev-vdW-DF2. So no clear barrier over the gas was seen, but the potential may hide one further in. In rev-vdW-DF2 it takes 0.8 eV/Å to hold it there, so it's on a steep slope, and the top lies elsewhere. The layer moved by up to 0.6 Å in that relaxation, so a point further in may lie higher.", "rates": {"about": "By transition-state theory, at kT/h over the highest in free energy of the top and the two sides, with no tunnelling, diffusion or count of equivalent paths. Where two fragments meet, a constant is per site, and is to be multiplied by both coverages. The adsorbate's atoms vibrate harmonically on a rigid slab, with imaginary modes and those under 50 cm⁻¹ raised to that, which understates the entropy of what is loosely bound. They leave out the layer's own vibrations and the entropy of its arrangements. The products apart have no energy here, so no rise to them is counted.", "°C": [200, 300, 400], "forward": {"rev-vdW-DF2_zero_point_change_to_the_top_eV": -0.01, "rev-vdW-DF2_prefactor_over_the_top_at_300_°C_per_s": "2.9e+12", "log10_rate_constant_per_s": {"rev-vdW-DF2": [5.5, 6.7, 7.6], "r²SCAN+rVV10": [5.6, 6.8, 7.6], "optB88-vdW": [5.1, 6.4, 7.3], "RPBE": [5.2, 6.5, 7.4], "range": [0.5, 0.4, 0.3], "range_without_RPBE": [0.5, 0.4, 0.3]}}, "from_the_gas": {"about": "Of an ideal gas that is trapped at every collision, and then either leaves or takes this step, on 15 sites a nm². It assumes a free way to where the path begins, which may be a ready hole in the layer, so the real chance may be orders of magnitude lower.", "collisions_per_site_and_s_at_10_Pa": [7000.0, 6400.0, 5900.0], "log10_chance_per_collision_if_the_way_in_is_free": {"rev-vdW-DF2": [0.0, 0.0, 0.0], "r²SCAN+rVV10": [0.0, 0.0, 0.0], "optB88-vdW": [0.0, 0.0, 0.0], "RPBE": [-5.9, -5.6, -5.4], "range": [5.9, 5.6, 5.4], "range_without_RPBE": [0.0, 0.0, 0.0]}}}, "in_rev-vdW-DF2": {"apart": {"AlCl3*": "Al to 2 Al and 1 Co; Cl to 1 Co"}, "along_the_path": {"before": {"eV_against_the_top_on_the_structures_mesh": -0.37, "parting_Al1–Cl4_Å": 2.33, "bonded": "Al to 1 Co; Cl to 1 Co"}, "top": {"eV_against_the_top_on_the_structures_mesh": 0.0, "parting_Al1–Cl4_Å": 3.24, "bonded": "Al to 2 Al and 2 Co; Cl to 1 Co; Al to a spectator's C"}, "after": {"eV_against_the_top_on_the_structures_mesh": 0.0, "parting_Al1–Cl4_Å": 3.4, "bonded": "Al to 2 Al and 2 Co; Cl to 1 Co; Al to a spectator's C"}}, "at_the_top": {"bonds_to_the_slab_Å": {"Al1–Co(s)": [2.29, 2.85], "Al1–Al(s)": [2.97, 3.02], "Cl4–Co(s)": [2.26]}, "own_bonds_Å": {"Al1–Cl2": 2.2, "Al1–Cl3": 2.17}, "bader_charge_e": -0.12, "bader_charges_e": {"Al1": 2.05, "Cl2": -0.8, "Cl3": -0.79, "Cl4": -0.59}, "work_function_eV": {"the_layer_alone": 4.0, "with_it": 5.08}, "wavenumbers_cm-1": "55 88 98 109 126 132 147 148 231 235 421 457", "to_the_nearest_spectators_Å": ["Al1–C(l) 2.48", "Cl4–H(l) 2.43", "Cl2–H(l) 2.51"], "structure_Å": "Al1 0.00 0.00 1.97; Cl2 1.60 -0.89 3.19; Cl3 -1.23 0.88 3.53; Cl4 1.60 2.81 2.11; Al(s) -2.11 0.61 -0.10; Al(s) 1.25 -1.75 -0.07; Co(s) 0.33 0.53 -0.24; Co(s) -1.26 -1.71 0.07; Co(s) 1.98 2.89 -0.12; C(l) -1.55 -1.94 2.07; H(l) -0.80 3.12 2.04; H(l) 3.67 -1.49 1.90"}}, "doubts": ["Some of these results are doubtful; see the notes after them."], "notes_on_the_results": {"doubts": ["On a rigid slab the saddle has no imaginary mode, so its lowest one is left out of the rates."]}, "run_times": ["a search for a fragment's layers with the learned potential PET-MAD (128 atoms): 2,204 s on 16 vCPUs (AMD EPYC).", "anneals by molecular dynamics, and relaxations with a learned potential, and not DFT (88 atoms): 140 s on one shared H100.", "relaxations with a learned potential, and not DFT (88 atoms): 2 s on one shared H100.", "rev-vdW-DF2 relaxation of a slab in our DFT code, 5 runs (88 atoms): 77 to 140 s each on 16 vCPUs (AMD EPYC).", "rev-vdW-DF2 single point on a slab in our DFT code, with a search for lower electronic states, 4 runs (88 to 92 atoms): 19 to 1,425 s each on 16 vCPUs (AMD EPYC, Intel Xeon).", "a search for a fragment's poses with the learned potential PET-MAD (68 atoms): 570 s on 16 vCPUs (AMD EPYC).", "a search for a step's saddles with the learned potential PET-MAD, 2 runs (68 to 92 atoms): 1,561 to 2,332 s each on 16 vCPUs (AMD EPYC, Intel Xeon).", "a search for a fragment's poses among spectators with the learned potential PET-MAD (92 atoms): 973 s on 16 vCPUs (Intel Xeon).", "rev-vdW-DF2 search for a saddle and its ends in our DFT code, with the learned potential PET-MAD choosing the steps (92 atoms): 173 s on 16 vCPUs (AMD EPYC).", "r²SCAN+rVV10 single point on a slab in our DFT code, with a search for lower electronic states, 2 runs (88 to 92 atoms): 81 to 159 s each on 16 vCPUs (AMD EPYC, Intel Xeon).", "optB88-vdW single point on a slab in our DFT code, with a search for lower electronic states, 2 runs (88 to 92 atoms): 42 to 61 s each on 16 vCPUs (Intel Xeon).", "RPBE single point on a slab in our DFT code, with a search for lower electronic states, 2 runs (88 to 92 atoms): 21 s each on 16 vCPUs (AMD EPYC).", "rev-vdW-DF2 force constants of an adsorbate by finite differences in our DFT code (92 atoms): 191 s on 16 vCPUs (AMD EPYC)."]}